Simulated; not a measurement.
{"series": "Al(CH3CH(CH2)CH3)F2* → Al(CH3CH(CH2)CH3)F* + F* (CH3CH(CH2)CH3 is isobutyl, C4H9), on the clean faces of conductors", "what_changes": "the face", "about": "These values are gathered from the members' own records, and the series may have further members that aren't given here. A pair of members is compared in the methods that have both. The methods disagree on it if two put it in opposite orders, each by more than any stated margin, and it's otherwise too close to tell if one is within that margin. Signs are counted likewise. A percentage is null where the mean size is within the margin. Agreement between methods doesn't show that they're right.", "quantities": [{"quantity": "the reaction's energy, in eV", "methods_and_checks": ["Plane-wave PAW DFT. rev-vdW-DF2 made the structures and vibrations, from starts that learned potentials proposed, and r²SCAN+rVV10, optB88-vdW and RPBE are single points on those structures. optB88-vdW is close kin to rev-vdW-DF2, so their agreement shows little, and RPBE has no dispersion, so it binds large fragments too weakly. A star marks what is adsorbed. Each fragment is alone in its cell on a clean face, where a film that grows is crowded and rough. Energies are electronic, with no zero-point energy unless they say so. Against 9 binding energies of H, O and small molecules on Ru, Rh and Ir, derived from measurements, the mean absolute error was 0.33 eV (29% of the mean size) in rev-vdW-DF2, 0.49 (43%) in r²SCAN+rVV10, 0.33 (29%) in optB88-vdW and 0.29 (25%) in RPBE. In rev-vdW-DF2, all of them were too strong. RPBE's error is mostly that of NH₃ and two alkanes, which it binds too weakly or not at all. In rev-vdW-DF2, 7 differences between them of over 0.2 eV (0.61 on average) were 25% off, and 100% had the right sign. So rev-vdW-DF2 missed our pass mark (0.2 eV and 25%, with differences under 50% off and 85% right in sign). Trends between faces are barely tested. No measured case had a halogen, a precursor or a large ligand, or was on Mo or a compound. In all 26 whole reactions that were checked against tabulated enthalpies (of metal halides, carbonyls and RuO₄), all four methods put the way from the gaseous precursor to the film too far uphill, by a mean 1.6 to 1.9 eV a molecule (47% to 57% of the mean size). Their spread doesn't show this error, and how it's shared among the steps is unknown."], "members": [{"member": "Al₃Ta(110)", "rev-vdW-DF2": 0.73, "r²SCAN+rVV10": 0.84, "optB88-vdW": 0.76, "RPBE": 0.66}, {"member": "Al₃Ti(110)", "rev-vdW-DF2": 0.46, "r²SCAN+rVV10": 0.49, "optB88-vdW": 0.49, "RPBE": 0.4}, {"member": "CoAl(110)", "rev-vdW-DF2": 0.64, "r²SCAN+rVV10": 0.56, "optB88-vdW": 0.68, "RPBE": 0.5}, {"member": "D0₂₃-ZrAl₃(110)", "rev-vdW-DF2": 0.25, "r²SCAN+rVV10": 0.3, "optB88-vdW": 0.27, "RPBE": 0.24}, {"member": "IrAl(110)", "rev-vdW-DF2": 0.73, "r²SCAN+rVV10": 0.83, "optB88-vdW": 0.74, "RPBE": 0.62}, {"member": "NiAl(100)", "rev-vdW-DF2": 0.11, "r²SCAN+rVV10": 0.18, "optB88-vdW": 0.11, "RPBE": -0.04}, {"member": "NiAl(110)", "rev-vdW-DF2": 0.75, "r²SCAN+rVV10": 0.84, "optB88-vdW": 0.77, "RPBE": 0.63}, {"member": "Ni₂Al₃(10-11)", "rev-vdW-DF2": 0.37, "r²SCAN+rVV10": 0.35, "optB88-vdW": 0.42, "RPBE": 0.36}, {"member": "RhAl(110)", "rev-vdW-DF2": 0.63, "optB88-vdW": 0.66, "RPBE": 0.54}, {"member": "RuAl(100)", "rev-vdW-DF2": 0.84, "r²SCAN+rVV10": 1.06, "optB88-vdW": 0.82, "RPBE": 0.65}, {"member": "RuAl(110)", "rev-vdW-DF2": 0.54, "r²SCAN+rVV10": 0.55, "optB88-vdW": 0.57, "RPBE": 0.6}, {"member": "γ-TiAl(110)", "rev-vdW-DF2": 0.43, "r²SCAN+rVV10": 0.51, "optB88-vdW": 0.46, "RPBE": 0.42}]}, {"quantity": "the barrier, as the rise from the reactants to the highest of them, the top and the products, in eV", "methods_and_checks": ["Plane-wave PAW DFT. rev-vdW-DF2 made the structures and vibrations, from starts that learned potentials proposed, and r²SCAN+rVV10, optB88-vdW and RPBE are single points on those structures. optB88-vdW is close kin to rev-vdW-DF2, so their agreement shows little, and RPBE has no dispersion, so it binds large fragments too weakly. A star marks what is adsorbed. Each fragment is alone in its cell on a clean face, where a film that grows is crowded and rough. Energies are electronic, with no zero-point energy unless they say so. Against 15 barriers of small molecules on Ru, Rh, Ir and NiAl, derived from measurements (three are those of functionals that match molecular beams, one of them RPBE), the mean absolute error was 0.41 eV (46% of the mean size) in rev-vdW-DF2, 0.50 (55%) in r²SCAN+rVV10, 0.35 (39%) in optB88-vdW and 0.16 (18%) in RPBE. On average rev-vdW-DF2 put the 7 from the gas 0.56 eV (77%) too low, the 5 splittings on the surface 0.29 eV (31%) too low and the 3 recombinations 0.28 eV (22%) too high. In rev-vdW-DF2, 29 differences between them of over 0.2 eV (0.87 on average) were 58% off, and 86% had the right sign. So rev-vdW-DF2 missed our pass mark (0.2 eV and 25%, with differences under 50% off and 85% right in sign). RPBE met it. Trends between faces are barely tested. No measured case had a halogen, a precursor or a large ligand, or was on Mo or a silicide. In all 26 whole reactions that were checked against tabulated enthalpies (of metal halides, carbonyls and RuO₄), all four methods put the way from the gaseous precursor to the film too far uphill, by a mean 1.6 to 1.9 eV a molecule (47% to 57% of the mean size). Their spread doesn't show this error, and how it's shared among the steps is unknown."], "members": [{"member": "Al₃Ta(110)", "rev-vdW-DF2": 0.75, "r²SCAN+rVV10": 0.87, "optB88-vdW": 0.76, "RPBE": 0.68}, {"member": "Al₃Ti(110)", "rev-vdW-DF2": 0.61, "optB88-vdW": 0.63, "RPBE": 0.53}, {"member": "CoAl(110)", "rev-vdW-DF2": 0.69, "r²SCAN+rVV10": 0.56, "RPBE": 0.57}, {"member": "D0₂₃-ZrAl₃(110)", "rev-vdW-DF2": 0.46, "r²SCAN+rVV10": 0.56, "optB88-vdW": 0.47, "RPBE": 0.42}, {"member": "IrAl(110)", "rev-vdW-DF2": 0.77, "r²SCAN+rVV10": 0.85, "optB88-vdW": 0.77, "RPBE": 0.63}, {"member": "NiAl(100)", "rev-vdW-DF2": 0.41, "r²SCAN+rVV10": 0.54, "optB88-vdW": 0.39, "RPBE": 0.29}, {"member": "NiAl(110)", "note": "In DFT a rough band between a minimum of the reactants and one of the products showed no saddle above both, so the top is the highest minimum on it.", "rev-vdW-DF2": 0.75, "r²SCAN+rVV10": 0.84, "optB88-vdW": 0.77, "RPBE": 0.63}, {"member": "Ni₂Al₃(10-11)", "r²SCAN+rVV10": 0.74, "optB88-vdW": 0.73, "RPBE": 0.68}, {"member": "RhAl(110)", "rev-vdW-DF2": 0.67, "r²SCAN+rVV10": 0.71, "optB88-vdW": 0.68, "RPBE": 0.61}, {"member": "RuAl(100)", "rev-vdW-DF2": 1.05, "r²SCAN+rVV10": 1.27, "optB88-vdW": 1.02, "RPBE": 0.94}, {"member": "RuAl(110)", "rev-vdW-DF2": 0.54, "r²SCAN+rVV10": 0.55, "optB88-vdW": 0.57, "RPBE": 0.6}, {"member": "γ-TiAl(110)", "rev-vdW-DF2": 0.62, "r²SCAN+rVV10": 0.73, "optB88-vdW": 0.64, "RPBE": 0.58}]}]}